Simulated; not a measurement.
{"formula": "Na8SnSi6O18", "space_group": "R-3m", "property": "Seebeck coefficient against doping and temperature", "of": {"carriers": "electrons"}, "method": {"name": "Boltzmann equation at a constant relaxation time, on r²SCAN's bands with spin–orbit coupling", "program": "The DFT code and BoltzTraP2 26.3.1", "known_error": "In our only tests with gaps over 1 eV in r²SCAN, on three oxides and TiCoSb, whose gaps reach 2.2 eV, it fell short of all 14 measured coefficients, typically by a third."}, "notes": ["BoltzTraP2 interpolated the bands from 66 k-points that symmetry leaves distinct, and misses further points near the edges by about 3 meV.", "Each mass is that of one parabolic band with as many electrons and the same conductivity or Seebeck coefficient.", "The values without an axis are for grains of all orientations side by side.", "While one sign of carrier conducts, the coefficient depends on how the relaxation time changes with energy, and not on its length. The second set of values has scattering in proportion to the density of states, which in doped crystals missed measurements by more, nearly always falling short, and sometimes had the wrong sign.", "The highest power factor is sought among the dopings of 10¹⁷ to 10²¹ per cm³ that give the coefficient the carriers' own sign, and leave the Fermi level within 0.5 eV of the gap.", "Doping only moves the Fermi level in the static crystal's bands, which is crude at 10²¹ per cm³. Phonon drag and polarons are left out, and whether the crystal can be so doped or so heated isn't calculated.", "The remaining notes are on the crystal's structure and ground state.", "The gap in r²SCAN is typically 20 to 30% too narrow, by our tests."], "caution": "Some of these results are doubtful; see the notes after them.", "structure": {"cell": {"a": 10.195, "c": 13.205}, "sites": [["Na", "6c", 0, 0, 0.2433], ["Na", "9d", 0.5, 0, 0.5], ["Na", "9e", 0.5, 0, 0], ["Sn", "3a", 0, 0, 0], ["Si", "18h", 0.1522, 0.8478, 0.5692], ["O", "18g", 0.2578, 0, 0.5], ["O", "18h", 0.0894, 0.9106, 0.099], ["O", "18h", 0.1125, 0.8875, 0.6761]], "relaxed_in": "r²SCAN", "starting_structure": "a calculated one from the Materials Project"}, "values": {"net_doping_per_cm3": [1e+18, 1e+19, 1e+20, 1e+21], "seebeck_coefficient_microvolt_per_K": {"300 K": [-403, -212, -68, null], "600 K": [-494, -298, -124, null], "900 K": [-547, -350, -166, null]}, "seebeck_coefficient_with_scattering_by_density_of_states_microvolt_per_K": {"300 K": [-353, -169, -43, null], "600 K": [-443, -249, -85, null], "900 K": [-494, -298, -119, null]}, "seebeck_coefficient_by_axis_microvolt_per_K": {"a": {"300 K": [-403, -213, -68, null], "600 K": [-494, -298, -124, null], "900 K": [-547, -350, -166, null]}, "c": {"300 K": [-403, -212, -68, null], "600 K": [-493, -298, -124, null], "900 K": [-546, -349, -165, null]}}, "conductivity_over_relaxation_time_1e18_per_ohm_m_s": {"300 K": [0.056, 0.55, 5.2, null], "600 K": [0.054, 0.53, 5.1, null], "900 K": [0.051, 0.51, 4.9, null]}, "conductivity_over_relaxation_time_by_axis_1e18_per_ohm_m_s": {"a": {"300 K": [0.057, 0.57, 5.4, null], "600 K": [0.055, 0.55, 5.3, null], "900 K": [0.053, 0.53, 5.1, null]}, "c": {"300 K": [0.052, 0.52, 4.9, null], "600 K": [0.05, 0.5, 4.8, null], "900 K": [0.048, 0.48, 4.6, null]}}, "fermi_level_above_the_conduction_band_bottom_eV": {"300 K": [-0.06, 0.01, 0.15, null], "600 K": [-0.17, -0.04, 0.13, null], "900 K": [-0.3, -0.12, 0.11, null]}, "conductivity_mass_in_electron_masses": {"300 K": [0.51, 0.51, 0.54, null], "600 K": [0.53, 0.53, 0.55, null], "900 K": [0.55, 0.55, 0.57, null]}, "seebeck_mass_in_electron_masses": {"300 K": [0.49, 0.5, 0.5, null], "600 K": [0.5, 0.5, 0.51, null], "900 K": [0.5, 0.5, 0.51, null]}, "highest_power_factor_over_relaxation_time_1e10_W_per_m_K2_s": {"300 K": 2.9, "600 K": 7.9, "900 K": 14}, "doping_at_that_power_factor_per_cm3": {"300 K": 3e+19, "600 K": 8e+19, "900 K": 1e+20}, "seebeck_coefficient_at_that_power_factor_microvolt_per_K": {"300 K": -130, "600 K": -136, "900 K": -144}, "gap_of_these_bands_eV": 4.87}, "ground_state": {"method": "r²SCAN", "program": "dft", "energy_above_hull_meV_per_atom": 0, "magnetic_order": "none"}, "notes_on_the_results": {"notes": ["The bands have a gap of 4.87 eV, against a gap of 4.87 eV without spin–orbit coupling.", "Within 0.3 eV of their bottom, the conduction bands have minima at Γ (one valley).", "A null Seebeck coefficient at one doping is where the Fermi level would lie over 0.5 eV beyond the gap, which wasn't calculated."]}, "run_times": {"this_property": ["r²SCAN+SOC single point with band energies, 3 runs (33 atoms, 3×3×3 k-mesh): from 26 s (bands at 16 k-points) to 39 s (bands at 18 k-points) on 16 vCPUs, summing to 99 s.", "BoltzTraP2, band interpolation and Boltzmann transport (33 atoms, 19 bands, 66 irreducible k-points): 4 s on 4 vCPUs (AMD EPYC).", "BoltzTraP2, band interpolation and search for valleys (33 atoms, 19 bands, 66 irreducible k-points): 3 s on 4 vCPUs (AMD EPYC).", "Together these used 27 vCPU-minutes."]}}